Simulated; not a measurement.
{"series": "Rh(cod)(Cp)* → Rh(Cp)* + cod* (cod is 1,5-cyclooctadiene, C8H12) (Cp is cyclopentadienyl, C5H5) on Rh(111)", "what_changes": "the layer that covers the face", "about": "These values are gathered from the members' own records, and the series may have further members that aren't given here. A pair of members is compared in the methods that have both. The methods disagree on it if two put it in opposite orders, each by more than any stated margin, and it's otherwise too close to tell if one is within that margin. Signs are counted likewise. A percentage is null where the mean size is within the margin. Agreement between methods doesn't show that they're right.", "quantities": [{"quantity": "the top above the free molecule, in eV", "methods_and_checks": ["Plane-wave PAW DFT. rev-vdW-DF2 made the structures and vibrations, from starts that learned potentials proposed, and r²SCAN+rVV10, optB88-vdW and RPBE are single points on those structures. optB88-vdW is close kin to rev-vdW-DF2, so their agreement shows little. RPBE has no dispersion, so it binds large fragments too weakly, to the slab and to each other. A star marks what is adsorbed. Energies are electronic, with no zero-point energy unless they say so. PET-MAD ran with D3 dispersion. A covered cell keeps its whole layer, and no barrier to getting through that is counted. Against 15 barriers of small molecules on Ru, Rh, Ir and NiAl, derived from measurements (three are those of functionals that match molecular beams, one of them RPBE), the mean absolute error was 0.41 eV (46% of the mean size) in rev-vdW-DF2, 0.50 (55%) in r²SCAN+rVV10, 0.35 (39%) in optB88-vdW and 0.16 (18%) in RPBE. On average rev-vdW-DF2 put the 7 from the gas 0.56 eV (77%) too low, the 5 splittings on the surface 0.29 eV (31%) too low and the 3 recombinations 0.28 eV (22%) too high. In rev-vdW-DF2, 29 differences between them of over 0.2 eV (0.87 on average) were 58% off, and 86% had the right sign. So rev-vdW-DF2 missed our pass mark (0.2 eV and 25%, with differences under 50% off and 85% right in sign). RPBE met it. Trends between faces are barely tested. No measured case had a halogen, a precursor or a large ligand, or was on Mo or a silicide. That check is of clean faces. Among spectators only two values were checked, water's binding among O on Ru and CO's barrier to burning among O on Rh (with 0.44 of a layer, against the measured 0.5), and the mean absolute error was 0.18 eV (20% of the mean size) in rev-vdW-DF2, 0.33 (37%) in r²SCAN+rVV10, 0.18 (21%) in optB88-vdW and 0.27 (30%) in RPBE. These are too few for a pass."], "members": [{"member": "none", "note": "The reactants are still whole on both sides of this saddle, so it only changes how they're bound.", "rev-vdW-DF2": 0.18, "r²SCAN+rVV10": -0.12, "optB88-vdW": 0.08, "RPBE": 2.24}, {"member": "(Cp)*, 2 in the cell, or 1.3 a nm² (Cp is cyclopentadienyl, C5H5)", "note": "The reactants are still whole on both sides of this saddle, so it only changes how they're bound. Its own record lists doubts.", "rev-vdW-DF2": 0.48, "r²SCAN+rVV10": 0.19, "optB88-vdW": 0.3, "RPBE": 2.66}, {"member": "NH*, 6 in the cell, or 3.8 a nm²", "note": "The reactants are still whole on both sides of this saddle, so it only changes how they're bound. Its own record lists doubts.", "rev-vdW-DF2": 0.94, "r²SCAN+rVV10": 0.62, "optB88-vdW": 0.77, "RPBE": 3.0}, {"member": "H*, 8 in the cell, or 5.1 a nm²", "note": "The reactants are still whole on both sides of this saddle, so it only changes how they're bound. Its own record lists doubts.", "rev-vdW-DF2": 0.15, "r²SCAN+rVV10": -0.18, "optB88-vdW": 0.05, "RPBE": 2.26}, {"member": "O*, 8 in the cell, or 5.1 a nm²", "note": "The reactants are still whole on both sides of this saddle, so it only changes how they're bound. Its own record lists doubts.", "rev-vdW-DF2": 0.17, "r²SCAN+rVV10": -0.15, "optB88-vdW": -0.09, "RPBE": 2.19}, {"member": "NH*, 9 in the cell, or 5.7 a nm²", "rev-vdW-DF2": 1.33, "r²SCAN+rVV10": 1.15, "optB88-vdW": 0.95, "RPBE": 3.12}, {"member": "CO*, 12 in the cell, or 7.6 a nm²", "note": "The reactants are still whole on both sides of this saddle, so it only changes how they're bound. Its own record lists doubts.", "rev-vdW-DF2": -0.19, "r²SCAN+rVV10": -0.67, "optB88-vdW": -0.36, "RPBE": 3.29}, {"member": "O*, 12 in the cell, or 7.6 a nm²", "note": "The reactants are still whole on both sides of this saddle, so it only changes how they're bound. Its own record lists doubts. ", "rev-vdW-DF2": 0.56, "r²SCAN+rVV10": 0.3, "optB88-vdW": 0.24, "RPBE": 2.65}, {"member": "H*, 16 in the cell, or 10.2 a nm²", "note": "The reactants are still whole on both sides of this saddle, so it only changes how they're bound. Its own record lists doubts.", "rev-vdW-DF2": 0.28, "r²SCAN+rVV10": -0.06, "optB88-vdW": 0.16, "RPBE": 2.4}], "agreement": {"margin": 0.05, "all methods but RPBE": {"on_each_member's_sign": {"agree": 5, "disagree": 4}, "on_each_pair's_order": {"agree": 32, "disagree": 1, "too_close_to_tell": 3}}, "all methods": {"on_each_member's_sign": {"agree": 4, "disagree": 5}, "on_each_pair's_order": {"agree": 24, "disagree": 9, "too_close_to_tell": 3}}, "r²SCAN+rVV10 against rev-vdW-DF2": {"on_each_member's_sign": {"agree": 5, "disagree": 4}, "on_each_pair's_order": {"agree": 33, "disagree": 0, "too_close_to_tell": 3}, "mean_difference": -0.313, "mean_absolute_difference_as_percent_of_the_mean_size": 65.9, "mean_absolute_difference_in_changes_between_members_as_percent_of_their_mean_size": 16.2}, "optB88-vdW against rev-vdW-DF2": {"on_each_member's_sign": {"agree": 7, "disagree": 1, "too_close_to_tell": 1}, "on_each_pair's_order": {"agree": 32, "disagree": 1, "too_close_to_tell": 3}, "mean_difference": -0.2, "mean_absolute_difference_as_percent_of_the_mean_size": 42.1, "mean_absolute_difference_in_changes_between_members_as_percent_of_their_mean_size": 21.7}, "RPBE against rev-vdW-DF2": {"on_each_member's_sign": {"agree": 8, "disagree": 1}, "on_each_pair's_order": {"agree": 24, "disagree": 8, "too_close_to_tell": 4}, "mean_difference": 2.21, "mean_absolute_difference_as_percent_of_the_mean_size": 465.2, "mean_absolute_difference_in_changes_between_members_as_percent_of_their_mean_size": 77.8}}}]}